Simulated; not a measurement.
{"step": "SiHBr* → SiBr* + H*", "face": "tetragonal WSi₂(112)", "about": "Part of a network of reactions for the thermal atomic layer deposition of WSi2 on itself. The slab was cut from the crystal at rev-vdW-DF2's lattice (a = 3.226, c = 7.858 Å), and is 8.4 Å thick, with its lowest 57% of atoms held and Si outermost. In rev-vdW-DF2 it had the lowest surface energy of 19 endings of 9 low-index faces that aren't polar, each in its smallest cell, at chemical potentials midway between those of the film's equilibria with its two neighbouring solids. In rev-vdW-DF2's tests of this slab with Cl, CO and an adatom, a finer k-mesh than the energies' moved an energy of adsorption by up to 0.005 eV (0.3%), a wider cell (where the site was the same) by 0.04 eV (2.4%), and more held layers by 0.09 eV (5.5%), where the percentages are of those energies' mean size. Its outer atoms shift off their symmetric places, in patterns that lie within 0.02 eV a cell of one another. The film is taken to be this form of the crystal, though it may grow in another, or be amorphous.", "method": "Plane-wave PAW DFT in our DFT code. rev-vdW-DF2 made the structures and vibrations, from starts that learned potentials proposed, and r²SCAN+rVV10, optB88-vdW and RPBE are single points on those structures. optB88-vdW is close kin to rev-vdW-DF2, so their agreement shows little, and RPBE has no dispersion, so it binds large fragments too weakly. A star marks what is adsorbed. Each fragment is alone in its cell on a clean face, where a film that grows is crowded and rough. Energies are electronic, with no zero-point energy unless they say so. The slab is W24Si60, with its lowest 48 atoms held, in a cell of 1.24 nm² by 25 Å, with a dipole correction. Its k-mesh is 2×2 shifted for structures and 3×3 for energies, which are extrapolated from a Gaussian smearing of 0.2 eV. Each energy had a search for lower electronic states. rev-vdW-DF2's also tested for a magnet, and the other methods have spin only where it found one. Wavenumbers are with the slab held still, so by the reduced mass the stretch of a bond to one of its atoms is too low, by up to about half where that atom is much the lighter. Reactants and products are each at their lowest found, and apart, from runs that aren't among those timed here. Atoms count as bonded within 1.22 times the sum of their covalent radii plus 0.1 Å, and hollows of different stacking aren't told apart.", "search": "The learned potential PET-MAD began 18 scans and 40 guesses with the bonds half made, and refined the lowest, which it also tried at 24 other places. Another learned potential climbed from 32 copies of the lowest tops. DFT tried 2 of the lowest paths, and a lower one may exist. Moves between sites and conformers are taken to be faster than the step. One calculator jumped between all these structures, which is the likely cause of any warning on its trajectory's energy.", "known_errors": ["Against 15 barriers of small molecules on Ru, Rh, Ir and NiAl, derived from measurements (three are those of functionals that match molecular beams, one of them RPBE), the mean absolute error was 0.41 eV (46% of the mean size) in rev-vdW-DF2, 0.50 (55%) in r²SCAN+rVV10, 0.35 (39%) in optB88-vdW and 0.16 (18%) in RPBE. On average rev-vdW-DF2 put the 7 from the gas 0.56 eV (77%) too low, the 5 splittings on the surface 0.29 eV (31%) too low and the 3 recombinations 0.28 eV (22%) too high. In rev-vdW-DF2, 29 differences between them of over 0.2 eV (0.87 on average) were 58% off, and 86% had the right sign. So rev-vdW-DF2 missed our pass mark (0.2 eV and 25%, with differences under 50% off and 85% right in sign). RPBE met it. Trends between faces are barely tested. No measured case had a halogen, a precursor or a large ligand, or was on Mo or a silicide.", "A random 162 steps were searched again on PET-MAD alone, about three times as hard and from another seed. In rev-vdW-DF2 its top was over 0.1 eV lower (about 14% of a typical barrier) in 24, and that much higher in 11. Only 10 of the lower ones were converged saddles that lead to the products, and those were at most 0.5 eV lower.", "As a test of the program alone, VASP made r²SCAN+rVV10 single points on the same structures for 1099 steps of smaller fragments without spin. Its barriers differed from our DFT code's by a mean 0.004 eV (0.6% of their mean size), and by at most 0.03."], "outcome": "The top is a saddle that was converged on DFT's forces, with a negative curvature along its mode. DFT relaxations from its two sides gave the structures before and after it. Those could stop at 0.05 eV/Å, so either may be a shelf and no true minimum.", "top_above_the_reactants_eV": {"rev-vdW-DF2": 0.58, "r²SCAN+rVV10": 0.66, "optB88-vdW": 0.62, "RPBE": 0.6, "range": "0.08 eV, 13% of their mean size (0.08 eV without RPBE)"}, "reaction_energy_eV": {"rev-vdW-DF2": -0.18, "r²SCAN+rVV10": -0.22, "optB88-vdW": -0.17, "RPBE": -0.25, "range": "0.08 eV, 39% of their mean size (0.05 eV without RPBE)", "signs": "agree"}, "rates": {"about": "By transition-state theory, at kT/h over the highest in free energy of the top and the two sides, with no tunnelling, diffusion or count of equivalent paths. Where two fragments meet, a constant is per site, and is to be multiplied by both coverages. The adsorbate's atoms vibrate harmonically on a rigid slab, with imaginary modes and those under 50 cm⁻¹ raised to that, which understates the entropy of what is loosely bound.", "°C": [200, 300, 400], "forward": {"rev-vdW-DF2_zero_point_change_to_the_top_eV": -0.06, "rev-vdW-DF2_prefactor_over_the_top_at_300_°C_per_s": "5.6e+12", "log10_rate_constant_per_s": {"rev-vdW-DF2": [7.1, 8.1, 8.9], "r²SCAN+rVV10": [6.3, 7.4, 8.3], "optB88-vdW": [6.6, 7.7, 8.5], "RPBE": [6.9, 7.9, 8.7], "range": [0.8, 0.7, 0.6], "range_without_RPBE": [0.8, 0.7, 0.6]}}, "backward": {"rev-vdW-DF2_zero_point_change_to_the_top_eV": -0.05, "rev-vdW-DF2_prefactor_over_the_top_at_300_°C_per_s": "7.7e+12", "log10_rate_constant_per_s": {"rev-vdW-DF2": [5.3, 6.6, 7.6], "r²SCAN+rVV10": [4.0, 5.6, 6.7], "optB88-vdW": [4.9, 6.3, 7.3], "RPBE": [4.3, 5.8, 6.9], "range": [1.3, 1.0, 0.9], "range_without_RPBE": [1.3, 1.0, 0.9]}}}, "in_rev-vdW-DF2": {"apart": {"SiHBr*": "Si to 1 Si and 1 W", "H*": "H to 1 Si", "SiBr*": "Si to 2 Si and 1 W"}, "along_the_path": {"before": {"eV_against_the_top_on_the_structures_mesh": -0.05, "parting_Si1–H2_Å": 1.7, "bonded": "Si to 2 Si and 1 W; H to 1 W"}, "top": {"eV_against_the_top_on_the_structures_mesh": 0.0, "parting_Si1–H2_Å": 2.0, "bonded": "Si to 2 Si and 1 W; H to 1 W"}, "after": {"eV_against_the_top_on_the_structures_mesh": -0.1, "parting_Si1–H2_Å": 2.57, "bonded": "Si to 2 Si and 1 W; H to 1 Si and 1 W"}}, "at_the_top": {"bonds_to_the_slab_Å": {"Si1–Si(s)": [2.27, 2.29], "Si1–W(s)": [2.57], "H2–W(s)": [1.78]}, "own_bonds_Å": {"Si1–Br3": 2.24}, "bader_charge_e": -0.33, "bader_charges_e": {"Si1": 0.61, "H2": -0.31, "Br3": -0.63}, "work_function_eV": {"clean": 4.63, "with_it": 4.69}, "d_band_centre_of_the_bonded_atoms_when_clean_eV": -0.31, "largest_move_of_a_slab_atom_Å": 0.56, "wavenumbers_cm-1": "398i 38 40 136 221 357 473 639 1680", "structure_Å": "Si1 0.00 0.00 1.05; H2 0.32 -1.90 0.51; Br3 -1.02 -0.44 3.00; W(s) -0.15 -1.36 -1.12; Si(s) -1.15 1.24 -0.47; Si(s) 2.14 0.16 0.24"}}, "doubts": ["Some of these results are doubtful; see the notes after them."], "notes_on_the_results": {"doubts": ["SiHBr* moves distant atoms of the slab by up to 0.46 Å, so its energy may include a change of the face itself."]}, "run_times": ["a search for a fragment's poses with the learned potential PET-MAD (87 atoms): 138 s on 16 vCPUs (AMD EPYC).", "a search for a step's saddles with the learned potential PET-MAD (87 atoms): 1,072 s on 16 vCPUs (Intel Xeon).", "rev-vdW-DF2 search for a saddle and its ends in our DFT code, with the learned potential PET-MAD choosing the steps (87 atoms): 437 s on 16 vCPUs (Intel Xeon).", "rev-vdW-DF2 relaxation of a slab in our DFT code (84 atoms): 26 s on 16 vCPUs (AMD EPYC).", "rev-vdW-DF2 single point on a slab in our DFT code, with a search for lower electronic states, 3 runs (84 to 87 atoms): 16 to 301 s each on 16 vCPUs (AMD EPYC, Intel Xeon).", "r²SCAN+rVV10 single point on a slab in our DFT code, with a search for lower electronic states, 2 runs (84 to 87 atoms): 82 s each on 16 vCPUs (AMD EPYC).", "optB88-vdW single point on a slab in our DFT code, with a search for lower electronic states, 2 runs (84 to 87 atoms): 29 to 30 s each on 16 vCPUs (AMD EPYC).", "RPBE single point on a slab in our DFT code, with a search for lower electronic states, 2 runs (84 to 87 atoms): 19 to 30 s each on 16 vCPUs (AMD EPYC).", "searches for saddles and their ends with a learned potential, and not DFT (87 atoms): 20 s on one shared H100.", "rev-vdW-DF2 force constants of an adsorbate by finite differences in our DFT code (87 atoms): 294 s on 16 vCPUs (Intel Xeon)."]}